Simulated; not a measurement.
{"formula": "CsMo3Te3", "space_group": "P6_3/m", "property": "orbital make-up of the electronic states", "method": {"name": "r²SCAN+rVV10, with Löwdin's projections of the states", "program": "our DFT code", "known_error": "In our tests on 61 crystals, our DFT code and VASP agreed within 0.05 eV on a centre and 1 point on a share nine times in ten, but another choice of orbitals often changes a share by 10 to 60% of itself, and typically moves a centre by 0.1 eV, or by 0.3 for an early metal's d and 0.7 for a metal's p."}, "notes": ["Our DFT code projects the states on free atoms' orbitals, made orthogonal by Löwdin's method, and our own script averages over energy, so counts and shares are approximate.", "A shell's centre is the mean energy of the middle 80% of its filled states, over all its element's atoms, and its marks are the means around their 10% and 90% points. Its count includes its share of the bonds, so a formally empty shell has one too.", "Energies are from the Fermi level, and states are counted down to −17 eV. A shell may have gaps between its marks, so its centre is a mean and needn't be a level. Weight in a distant band can pull a mark far out, and the centre too.", "Densities of states are of both spins, and are converged to about 5%, except beside narrow peaks and in dips. Those at the Fermi level are averaged over about 0.1 eV, so beside a steep edge they take in its tail.", "The empty d shell of Cs isn't projected on, though those of Ca, Sr and Ba are. So the other atoms' figures take in part of that weight, and can read up to about a fifth higher than they would beside one of those three.", "The rest of the states lies in shells that aren't named, such as most elements' outer s, or in no orbital, as between the atoms. Most metals' empty p shells aren't projected on, so their neighbours' counts and shares take in part of that weight.", "These states are calculated without spin–orbit coupling, which would split Cs 5p and Te 5p."], "caution": "The crystal's structure or ground state is in some doubt; see the notes after the results.", "values": {"filled_shells": {"Cs 5p": {"electrons_per_atom": 6.0, "centre_eV": -9.72, "lower_mark_eV": -9.9, "upper_mark_eV": -9.6}, "Mo 4d": {"electrons_per_atom": 5.2, "centre_eV": -3.16, "lower_mark_eV": -5.6, "upper_mark_eV": -1.5}, "Te 5s": {"electrons_per_atom": 1.8, "centre_eV": -12.06, "lower_mark_eV": -12.6, "upper_mark_eV": -8.6}, "Te 5p": {"electrons_per_atom": 4.5, "centre_eV": -3.48, "lower_mark_eV": -5.4, "upper_mark_eV": -1.6}}, "states_at_the_fermi_level_per_eV_per_atom": null, "mean_states_per_eV_per_atom_in_ranges_from_the_fermi_level": {"−1.5 to 0 eV": 0.23, "−0.3 to 0 eV": 0.047, "0 to 0.3 eV": 0.34, "0 to 1.5 eV": 0.69}, "shares_at_the_fermi_level_percent": {"Mo 4d": 79, "Te 5p": 15, "the rest": 6}, "states_at_the_fermi_level_per_eV_per_atom_of_its_element": null}, "structure": {"cell": {"a": 10.143, "c": 4.589}, "sites": [["Cs", "2c", "1/3", "2/3", 0.25], ["Mo", "6h", 0.0226, 0.1603, 0.25], ["Te", "6h", 0.3428, 0.2941, 0.25]], "relaxed_in": "r²SCAN+rVV10", "starting_structure": "a calculated one from the Open Quantum Materials Database"}, "ground_state": {"method": "r²SCAN+rVV10", "program": "our DFT code", "energy_above_hull_meV_per_atom": 0, "magnetic_order": "none"}, "notes_on_the_results": {"notes": ["No value is given for the states at the Fermi level, since the k-mesh may be too coarse for them.", "Within 1.5 eV of the Fermi level the density of states, per eV and atom and averaged over about 0.1 eV, is highest (1.35) at the lower end of that range. Within 1.5 eV of the Fermi level it is lowest (0.044) at −0.25 eV.", "The remaining notes are on the crystal's structure and ground state.", "The ground state's bands, in r²SCAN+rVV10, touch or overlap only slightly, and that functional can close a real gap."]}, "run_times": {"this_property": ["Our DFT code, r²SCAN+rVV10 single point with density of states (14 atoms, 112 k-points, 896-point k-mesh for the density of states): 36 s on 16 vCPUs (AMD EPYC)."]}}